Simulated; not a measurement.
{"material": "amorphous Si₅₀K₂₅P₂₅ oxide", "nominal_atomic_percent": {"K": 9.09, "O": 63.64, "P": 9.09, "Si": 18.18}, "how_its_cells_were_made": "The learned potential PET-MAD-S 1.6 cooled 6 melts of about 99 atoms (starting temperature 3500 to 4400 K) at 77 to 97 K/ps, with its pressure corrected to DFT's, to 45% of their starting temperature, and then to 300 K in a few ps. VASP, in r²SCAN+rVV10 without spin, then relaxed each glass's atoms and volume at 0 K. Springs kept the hot anions from pairing. So fast a quench leaves more disorder than a real glass has, and the composition may really crystallise or unmix.", "cell": "Number 4 of 6. One cell's values scatter about the glass's.", "atoms_in_the_cell": {"K": 9, "O": 63, "P": 9, "Si": 18}, "structure": {"method": "A learned potential's quench, last relaxed in r²SCAN+rVV10 by our DFT code.", "cubic_cell_side_angstrom": 11.717, "positions_angstrom": {"K": [[4.32, 1.4, 9.96], [4.8, 4.72, 2.65], [6.47, 6.77, 6.61], [3.32, 10.4, 5.4], [5.07, 5.12, 10.42], [2.03, 6.61, 5.39], [8.9, 2.82, 9.99], [5.01, 1.44, 2.78], [1.44, 10.76, 1.84]], "O": [[2.4, 7.67, 7.84], [10.02, 10.23, 6.17], [10.78, 2.2, 5.75], [7.54, 3.41, 3.22], [0.36, 8.31, 2.04], [11.62, 6.48, 3.88], [11.68, 6.19, 11.57], [3.59, 3.29, 6.86], [4.31, 9.27, 7.82], [6.14, 1.74, 7.14], [6.69, 4.96, 0.78], [2.0, 1.5, 0.37], [9.75, 7.72, 2.78], [10.22, 8.45, 11.7], [8.15, 9.64, 1.02], [1.38, 3.98, 0.39], [8.17, 3.23, 7.49], [5.8, 10.97, 6.63], [8.42, 10.41, 3.65], [7.93, 8.57, 10.39], [8.52, 5.6, 4.08], [7.08, 0.73, 4.85], [5.91, 4.16, 6.87], [3.53, 8.44, 10.01], [8.27, 0.21, 7.11], [3.37, 8.29, 0.88], [11.1, 3.01, 8.29], [6.93, 9.09, 8.0], [0.94, 4.66, 9.64], [9.05, 4.9, 1.74], [4.3, 5.32, 5.43], [11.26, 7.71, 9.45], [9.52, 1.13, 3.73], [8.78, 5.16, 10.97], [6.25, 3.17, 9.17], [1.21, 4.4, 7.03], [4.93, 7.5, 2.6], [8.07, 7.02, 0.8], [3.82, 3.29, 0.29], [11.16, 7.94, 6.82], [7.37, 0.27, 2.23], [8.97, 7.53, 8.2], [10.03, 3.7, 3.66], [0.23, 1.91, 3.34], [4.77, 6.88, 8.51], [2.49, 2.99, 2.36], [10.77, 5.59, 7.98], [7.2, 7.66, 3.39], [2.71, 6.41, 2.48], [4.98, 2.96, 4.78], [1.91, 3.15, 4.83], [5.69, 11.11, 9.33], [2.93, 8.89, 3.28], [10.78, 0.45, 7.79], [6.03, 9.71, 2.65], [9.02, 7.9, 5.29], [5.4, 8.62, 4.88], [2.52, 6.22, 11.08], [2.59, 0.7, 3.76], [1.31, 1.78, 7.04], [11.3, 8.93, 4.34], [1.16, 8.54, 11.21], [9.31, 10.12, 8.72]], "P": [[3.29, 7.76, 2.38], [5.83, 8.4, 3.5], [8.69, 4.32, 3.17], [11.34, 7.76, 3.19], [8.07, 5.45, 0.52], [4.68, 3.94, 5.85], [2.47, 2.86, 0.78], [6.72, 3.08, 7.76], [3.72, 7.94, 8.48]], "Si": [[10.38, 8.75, 5.66], [8.68, 7.21, 3.88], [8.15, 0.34, 3.72], [0.15, 4.46, 8.26], [10.55, 7.18, 8.13], [5.67, 10.17, 8.1], [6.83, 0.47, 6.44], [1.85, 2.07, 3.59], [7.51, 10.34, 2.27], [1.21, 5.24, 11.13], [10.6, 2.24, 4.15], [11.39, 1.83, 7.2], [11.49, 7.72, 11.05], [8.26, 8.86, 8.85], [2.63, 7.85, 11.21], [9.59, 11.1, 7.46], [8.62, 8.38, 0.11], [2.03, 3.13, 6.42]]}}, "density": {"method": "The volume that VASP's r²SCAN+rVV10 gave after the learned potential's quench.", "known_error": "It was 4% from the measured density (root mean square) in 45 oxide glasses and dense films.", "g_per_cm3": 2.21}, "thermal_conductivity": {"method": "Calculated by the harmonic theory of Allen and Feldman, in r²SCAN+rVV10 without spin, by our plane-wave PAW DFT code. That relaxed the cell's atoms again at its volume, to 0.003 eV/Å, and found its force constants by perturbation theory, at 500 eV and Γ. They were interpolated to 4×4×4 wavevectors, with the long-ranged forces of the Born charges. A mode's diffusivity sums its couplings to the others by the heat flux, and we gave that sum's delta function a Gaussian's standard deviation of 1.4 meV, which is four spacings of the lower half of the modes. The modes have Bose–Einstein statistics, and the structure is frozen at every temperature. Anharmonicity, the long free paths of sound waves, any electrons' heat and a film's interfaces are left out.", "known_error": "It usually reads low, and it failed its check on films. For about 55 bulk oxide glasses at room temperature, it gave a median 0.8 of the measured value, and 0.65 to 1.1 for eight in ten. About a quarter of those were measured as diffusivities, which we multiplied by our own heat capacities. For 19 oxide and nitride films the median was 0.8 too, but that range was 0.5 to 1.6, and it predicted the changes between one laboratory's films no better than assuming none. In–Zn and In–Ga–Zn oxides read 0.45 to 0.75, and no oxide of Hf or Zr could be checked. Other temperatures are nearly unchecked, and the cold values can be much lower still, as Si₃N₄'s was at 100 K.", "at_300_k_w_per_m_k": 0.583, "along_x_y_and_z_at_300_k_w_per_m_k": [0.544, 0.585, 0.622], "by_temperature_w_per_m_k": {"100 K": 0.329, "150 K": 0.428, "200 K": 0.496, "250 K": 0.546, "300 K": 0.583, "400 K": 0.637, "500 K": 0.671, "600 K": 0.693}}, "dielectric_response": {"method": "Perturbation theory in r²SCAN+rVV10 by our DFT code, on a shifted 2×2×2 mesh, with the ions' part from the harmonic modes at Γ. One soft mode can dominate that part in a cell.", "known_error": "These weren't themselves checked against measurements. In 356 oxide cells both constants were a median 2% above those of a method in VASP, whose static constant erred by about 25% against measured oxides. That one was 1.6 to 1.8 times too high for five of nine films with much La or Zr, and only 0.4 to 0.6 of the four highest measured constants, those of Nb₂O₅, SrTa₂O₆, LaLuO₃ and a bismuth borate.", "electronic_dielectric_constant": 2.11, "static_dielectric_constant": 4.77, "mean_born_charges_e": {"K": 1.18, "O": -1.53, "P": 3.19, "Si": 3.17}}, "run_times": ["r²SCAN+rVV10 relaxation, perturbation theory with a field and Allen–Feldman sums in our DFT code (99 atoms): 555 s on 16 vCPUs (AMD EPYC)."]}